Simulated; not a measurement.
{"stack_from_the_bottom_up": "Ti(0001) | Ru(0001), with about 25% of the two first planes' atoms exchanged", "subject": "The electrical resistance and the adhesion of a join of two conductors whose first planes are mixed, as at the floor of a via in a chip's wiring.", "series": ["Joins of Ti(0001) and Ru(0001) (what changes is the share of the two first planes' atoms that have changed places)"], "method": {"structure": "Plane-wave PAW r²SCAN in our DFT code, at 0 K, with a smooth cutoff centred on 450 eV and no spin–orbit coupling. The slab has 145 atoms and 99 Å², with vacuum beyond it and a dipole correction. Its crystals share one plane lattice, at which each bulk was relaxed along the normal. Each lead's outer planes keep that bulk's spacing, and the upper ones move as one block. The rest was relaxed with 8 k-points in the plane and 0.2 eV of Gaussian smearing, with spin. The candidate forms were ranked without spin, and only the lowest few were tried with it.", "search": "The learned potentials PET-MAD-XS and PET-MAD proposed forms, in 360 relaxations and short anneals. Those varied each crystal's translation and twin, and the number of each lead's atoms at its face (by whole formula units), which come from or go to its bulk. 2 of 2 independent searches ended within 0.01 J/m² of PET-MAD's lowest. r²SCAN relaxed 4 forms, and in the lowest 3 pairs of atoms were exchanged at random between the two first planes, of 13 and 16 atoms. That was done three times, and the lowest after relaxation is given. The mixing is imposed, and needn't be stable. The faces, their orientation and the repeat were chosen.", "resistance": "Landauer transmission at zero bias between two semi-infinite perfect crystals, from plane-wave PAW DFT in our DFT code, in r²SCAN, PBEsol and LAK (the meta-GGA of Lebeda, Aschebrock and Kümmel), all on one structure. The junction's potential comes from a slab of 306 atoms, with about 15 Å or more of each crystal, k-points that span 38 Å or more, a Gaussian smearing of 0.1 eV and no search for lower electronic states. Each crystal's potential comes from a bulk run of its own. The plane waves fade out smoothly around 450 eV in r²SCAN, 360 eV in PBEsol and 570 eV in LAK. The conductance per area, G, is averaged over the electrons' energies at 300 K, with the atoms at rest, and is summed over 52 inequivalent k-points in r²SCAN, on a fixed mesh of 10×10. With G₁ and G₂ the perfect crystals' ballistic conductances, the specific resistance is 1/G − (1/G₁ + 1/G₂)/2, a formula that takes the arriving electrons' directions to be randomised. 1 fΩ m² is 10⁻¹⁵ Ω m².", "adhesion": "The work of adhesion parts two materials. A bare lead is left with a perfect, pure face, for which any atoms come from or go to its bulk. So it includes the energy of unmixing. Each half keeps the stack's plane lattice, and was shaken and relaxed by r²SCAN, with no search for reconstructions. The energies are single points with 16 k-points and 0.15 eV of smearing, extrapolated to none, each with a search for lower electronic states, which tries other magnetic orders in r²SCAN only. PBEsol and RPBE use r²SCAN's structures, scaled evenly to their own mean volume of the two leads."}, "checks_and_errors": {"resistance": "This method missed its lab check. On sharp joins of 27 pairs of elemental metals, the main method differed from the resistances measured in cold, mostly sputtered multilayers by a factor of 1.8 on average, with 16 too high, and several off by over threefold. A magnet counted by a quarter of the sum of its two spins' resistances. Without the 4 pairs that mix most in those samples the mean factor was 1.6. Where two pairs' measurements differ by over 75%, it ordered them rightly 83% of the time. Through a layer of h-BN it was many orders of magnitude under the one measurement, whose transferred sheet may not have been in clean contact. We found no usable measurement for a conducting liner, a residue or a compound's join. As a second code, SIESTA with TBtrans repeated 88 of our smaller junctions in PBEsol, on the same structures and by the same formula. Of those, 53 had a liner or residue, and 81 were drawn at random. It gave no result on 2 more. It hadn't finished 2 more. Our DFT code's whole resistance differed from SIESTA's by a median 1.9%, and by at most 17%.", "adhesion": "Works of adhesion missed our lab check, on 12 similar pairs, nearly all with Cu. Clean cells at 0 K differed from the measurements, most of which were made hot, by 99% of their size on average (10 too high).", "our_tests_of_these_stacks": "In 12 stacks, longer leads with refined k-points moved the resistance by under 4%, but by 9% through graphene. In eight, denser k-points moved the work by under 1%. The other samples show how much the arrangement matters.", "limits": "Each arrangement is one small periodic patch. A small repeat has no widely spaced misfit dislocations, and fixes the crystals' orientation and strain."}, "layers_in_r²SCAN": {"lower Ti": {"crystal": "hcp", "surface_cells": 13, "principal_strains_in_the_plane_percent": [1.1, 1.1], "strain_along_the_normal_percent": -0.8}, "upper Ru": {"crystal": "hcp", "surface_cells": 16, "principal_strains_in_the_plane_percent": [-1.1, -1.1], "strain_along_the_normal_percent": 0.6, "least_angle_between_its_closest_rows_and_those_of_the_crystal_below_deg": 14}, "atoms_added_to_the_lower_and_the_upper_lead's_perfect_face": [0, 0]}, "resistance": {"by_method": {"r²SCAN": {"specific_resistance_fOhm_m2": 1.89, "conductance_per_fOhm_m2": 0.34, "perfect_crystal's_ballistic_conductance_per_fOhm_m2": {"lower Ti": 0.665, "upper Ru": 1.7}, "percent_of_channels_reflected": {"lower Ti": 48.9, "upper Ru": 80.0}, "percent_that_must_reflect_for_want_of_a_channel_at_the_same_wavevector_of_this_cell": {"lower Ti": 0.0, "upper Ru": 61.0}, "change_in_the_resistance_on_every_other_k_point_percent": 2.1}, "PBEsol": {"specific_resistance_fOhm_m2": 1.79, "conductance_per_fOhm_m2": 0.3541, "perfect_crystal's_ballistic_conductance_per_fOhm_m2": {"lower Ti": 0.679, "upper Ru": 1.69}, "percent_of_channels_reflected": {"lower Ti": 47.8, "upper Ru": 79.1}, "percent_that_must_reflect_for_want_of_a_channel_at_the_same_wavevector_of_this_cell": {"lower Ti": 0.0, "upper Ru": 60.0}, "change_in_the_resistance_on_every_other_k_point_percent": 2.7}, "LAK": {"specific_resistance_fOhm_m2": 2.0, "conductance_per_fOhm_m2": 0.3248, "perfect_crystal's_ballistic_conductance_per_fOhm_m2": {"lower Ti": 0.639, "upper Ru": 1.7}, "percent_of_channels_reflected": {"lower Ti": 49.2, "upper Ru": 80.9}, "percent_that_must_reflect_for_want_of_a_channel_at_the_same_wavevector_of_this_cell": {"lower Ti": 0.0, "upper Ru": 62.0}, "change_in_the_resistance_on_every_other_k_point_percent": 3.9}}, "range_across_methods_as_percent_of_their_mean": 11.1, "what_it_adds_to_a_via_of_10_by_10_nm_in_r²SCAN_ohm": 18.9, "specific_resistance_if_the_join_scattered_every_electron_at_random_from_r²SCAN's_leads_fOhm_m2": 1.05}, "adhesion": {"lower Ti | upper Ru": {"work_of_adhesion_J_m2": {"r²SCAN": 5.56, "PBEsol": 5.77, "RPBE": 4.82}, "work_functions_of_the_parted_faces_in_r²SCAN_eV": {"lower half": 4.0, "upper half": 5.01}}}, "other_samples": [{"r²SCAN_energy_over_the_given_form_J_m2": 0.134, "r²SCAN_specific_resistance_fOhm_m2": 1.8, "spin": "Unlike the given form's, its transmission has moments of up to 0.7 μB.", "doubts": ["Some of these results are doubtful; see the notes after them."], "notes_on_the_results": {"doubts": ["In r²SCAN: a crystal's potential in the slab strays from its bulk's by over 0.15 eV somewhere, so the slab may be too short."]}}, {"r²SCAN_energy_over_the_given_form_J_m2": 0.268, "r²SCAN_specific_resistance_fOhm_m2": 1.93, "doubts": ["Some of these results are doubtful; see the notes after them."], "notes_on_the_results": {"doubts": ["In r²SCAN: a crystal's potential in the slab strays from its bulk's by over 0.15 eV somewhere, so the slab may be too short."]}}], "with_copper_for_comparison": {"Ti(0001) | Cu(111)": {"specific_resistance_fOhm_m2": {"r²SCAN": 4.8, "PBEsol": 4.22, "LAK": 5.12}, "work_of_adhesion_J_m2": {"r²SCAN": 3.36, "PBEsol": 3.66, "RPBE": 2.77}}, "Cu(111) | Ru(0001)": {"specific_resistance_fOhm_m2": {"r²SCAN": 1.05, "PBEsol": 1.06, "LAK": 1.04}, "work_of_adhesion_J_m2": {"r²SCAN": 3.33, "PBEsol": 3.56, "RPBE": 2.57}}}, "bonds_and_charges_in_r²SCAN": {"lower Ti | upper Ru": {"pairs_of_the_two_materials": {"Ti-Ru": {"shortest_A": 2.28, "within_3.48_A": {"per_nm2": 85.7, "mean_A": 2.77}}}, "atoms_at_the_interface": {"lower Ti": {"Ti": {"atoms": 13, "mean_hirshfeld_moment_muB": 0.01}}, "upper Ru": {"Ru": {"atoms": 16, "mean_hirshfeld_moment_muB": 0.0}}}}, "the leads' deeper relaxed planes": {"lower Ti": {"Ti": {"atoms": 26, "mean_hirshfeld_moment_muB": 0.01}}, "upper Ru": {"Ru": {"atoms": 32, "mean_hirshfeld_moment_muB": 0.0}}}}, "notes": ["In r²SCAN, PBEsol and LAK: a crystal's potential in the slab strays from its bulk's by over 0.15 eV somewhere, so the slab may be too short.", "r²SCAN found moments of up to 1.5 μB in the stack and 1.5 μB in the lower half, counting the slab's far faces.", "PBEsol found moments of up to 0.8 μB in the stack and 0.9 μB in the lower half, counting the slab's far faces.", "RPBE found moments of up to 1.2 μB in the stack and 1.2 μB in the lower half, counting the slab's far faces."], "structure": {"about": "The relaxed slab. Its first 26 atoms and its next 32 are perfect crystal, which the lower and the upper lead continue.", "cell_A": [[10.7009, 0.0, 0.0], [-5.3505, 9.2672, 0.0], [0.0, 0.0, 34.0]], "atoms_A": [["Ti", 0.0, 0.0, 8.8], ["Ti", -0.823, 2.851, 8.8], ["Ti", -1.646, 5.703, 8.8], ["Ti", -2.469, 8.554, 8.8], ["Ti", 2.058, 2.139, 8.8], ["Ti", 1.235, 4.99, 8.8], ["Ti", 0.412, 7.842, 8.8], ["Ti", 4.939, 1.426, 8.8], ["Ti", 4.116, 4.277, 8.8], ["Ti", 3.293, 7.129, 8.8], ["Ti", 7.82, 0.713, 8.8], ["Ti", 6.997, 3.564, 8.8], ["Ti", 6.174, 6.416, 8.8], ["Ti", -4.116, 8.079, 6.5], ["Ti", 0.412, 1.663, 6.5], ["Ti", -0.412, 4.515, 6.5], ["Ti", -1.235, 7.366, 6.5], ["Ti", 3.293, 0.95, 6.5], ["Ti", 2.469, 3.802, 6.5], ["Ti", 1.646, 6.653, 6.5], ["Ti", 6.174, 0.238, 6.5], ["Ti", 5.35, 3.089, 6.5], ["Ti", 4.527, 5.941, 6.5], ["Ti", 3.704, 8.792, 6.5], ["Ti", 8.231, 2.376, 6.5], ["Ti", 7.408, 5.228, 6.5], ["Ru", -0.574, 6.262, 24.377], ["Ru", -3.249, 6.262, 24.377], ["Ru", 4.777, 6.262, 24.377], ["Ru", 2.101, 6.262, 24.377], ["Ru", 0.764, 8.579, 24.377], ["Ru", -1.911, 8.579, 24.377], ["Ru", -4.587, 8.579, 24.377], ["Ru", 3.439, 8.579, 24.377], ["Ru", 7.452, 1.629, 24.377], ["Ru", 4.777, 1.629, 24.377], ["Ru", 2.101, 1.629, 24.377], ["Ru", -0.574, 1.629, 24.377], ["Ru", -1.911, 3.945, 24.377], ["Ru", 6.114, 3.945, 24.377], ["Ru", 3.439, 3.945, 24.377], ["Ru", 0.764, 3.945, 24.377], ["Ru", -1.911, 5.49, 26.521], ["Ru", 6.114, 5.49, 26.521], ["Ru", 3.439, 5.49, 26.521], ["Ru", 0.764, 5.49, 26.521], ["Ru", -0.574, 7.807, 26.521], ["Ru", -3.249, 7.807, 26.521], ["Ru", 4.777, 7.807, 26.521], ["Ru", 2.101, 7.807, 26.521], ["Ru", 6.114, 0.856, 26.521], ["Ru", 3.439, 0.856, 26.521], ["Ru", 0.764, 0.856, 26.521], ["Ru", 8.789, 0.856, 26.521], ["Ru", 7.452, 3.173, 26.521], ["Ru", 4.777, 3.173, 26.521], ["Ru", 2.101, 3.173, 26.521], ["Ru", -0.574, 3.173, 26.521], ["Ti", -4.22, 8.087, 15.831], ["Ti", 0.334, 1.654, 15.803], ["Ti", 0.748, 5.489, 17.943], ["Ti", -1.201, 7.173, 15.737], ["Ti", 3.293, 0.99, 15.894], ["Ti", 2.569, 3.94, 15.785], ["Ti", 1.742, 6.91, 15.735], ["Ti", 6.119, 0.907, 17.792], ["Ti", 5.498, 3.223, 15.704], ["Ti", 4.613, 5.975, 15.79], ["Ti", -0.749, 3.118, 17.949], ["Ti", 8.084, 2.064, 15.781], ["Ti", 7.709, 5.0, 15.715], ["Ti", 10.613, -0.005, 13.469], ["Ti", -0.859, 2.968, 13.523], ["Ti", -1.61, 5.705, 13.345], ["Ti", -2.453, 8.579, 13.536], ["Ti", 2.017, 2.162, 13.526], ["Ti", 1.191, 5.04, 13.518], ["Ti", 0.361, 7.872, 13.287], ["Ti", 4.956, 1.453, 13.469], ["Ti", 4.104, 4.293, 13.45], ["Ti", 3.385, 7.114, 13.388], ["Ti", 7.825, 0.579, 13.467], ["Ti", 6.986, 3.56, 13.364], ["Ti", 6.278, 6.322, 13.478], ["Ti", -4.11, 8.068, 11.231], ["Ti", 0.405, 1.672, 11.204], ["Ti", -0.39, 4.524, 11.188], ["Ti", -1.289, 7.385, 11.122], ["Ti", 3.285, 0.949, 11.227], ["Ti", 2.455, 3.81, 11.196], ["Ti", 1.668, 6.622, 11.165], ["Ti", 6.181, 0.302, 11.128], ["Ti", 5.325, 3.086, 11.143], ["Ti", 4.579, 5.924, 11.161], ["Ti", 3.689, 8.786, 11.168], ["Ti", 8.262, 2.351, 11.194], ["Ti", 7.421, 5.217, 11.124], ["Ru", -1.904, 5.498, 17.895], ["Ru", 6.103, 5.453, 17.789], ["Ru", 3.38, 5.486, 17.905], ["Ru", -0.114, 4.305, 15.642], ["Ru", -0.517, 7.864, 17.92], ["Ru", -3.129, 7.777, 17.926], ["Ru", 4.797, 7.803, 17.923], ["Ru", 2.171, 7.874, 17.935], ["Ru", 0.497, 9.186, 15.299], ["Ru", 3.433, 0.837, 18.164], ["Ru", 0.866, 0.765, 17.945], ["Ru", 8.879, 0.839, 17.846], ["Ru", 7.355, 3.192, 17.881], ["Ru", 4.65, 3.168, 17.894], ["Ru", 1.997, 3.11, 17.923], ["Ru", 3.635, 8.655, 15.566], ["Ru", -0.578, 6.271, 20.107], ["Ru", -3.254, 6.247, 20.088], ["Ru", 4.779, 6.253, 20.06], ["Ru", 2.101, 6.288, 20.089], ["Ru", 0.787, 8.585, 20.102], ["Ru", -1.889, 8.55, 20.168], ["Ru", -4.579, 8.557, 20.102], ["Ru", 3.453, 8.59, 20.106], ["Ru", 7.471, 1.632, 20.049], ["Ru", 4.801, 1.655, 20.146], ["Ru", 2.083, 1.647, 20.173], ["Ru", -0.562, 1.614, 20.105], ["Ru", -1.921, 3.957, 20.109], ["Ru", 6.085, 3.947, 20.083], ["Ru", 3.409, 3.953, 20.107], ["Ru", 0.757, 3.949, 20.128], ["Ru", -1.91, 5.491, 22.251], ["Ru", 6.11, 5.487, 22.223], ["Ru", 3.437, 5.49, 22.243], ["Ru", 0.762, 5.498, 22.224], ["Ru", -0.555, 7.807, 22.256], ["Ru", -3.252, 7.794, 22.238], ["Ru", 4.779, 7.797, 22.229], ["Ru", 2.11, 7.813, 22.255], ["Ru", 6.127, 0.861, 22.217], ["Ru", 3.441, 0.854, 22.261], ["Ru", 0.764, 0.847, 22.259], ["Ru", 8.787, 0.856, 22.246], ["Ru", 7.439, 3.167, 22.234], ["Ru", 4.775, 3.187, 22.247], ["Ru", 2.099, 3.182, 22.266], ["Ru", -0.59, 3.17, 22.228]]}, "run_times": ["r²SCAN relaxation of a bulk crystal, in our DFT code, 2 runs (2 atoms): 5 to 7 s each on 8 vCPUs (AMD EPYC).", "r²SCAN relaxation of the bulk crystals on their common plane lattice, in our DFT code (2 atoms): 10 s on 16 vCPUs (AMD EPYC).", "search for the stack's forms with the learned potentials PET-MAD-XS and PET-MAD, 2 runs (145 atoms): 522 to 523 s each on 16 vCPUs (AMD EPYC).", "r²SCAN relaxation of the stack, in our DFT code, 6 runs (145 to 146 atoms): 265 to 3,551 s each on 32 vCPUs (AMD EPYC, AMD EPYC 9755, Intel Xeon).", "r²SCAN single point of a strained bulk crystal, in our DFT code (2 atoms): 20 s on 16 vCPUs (AMD EPYC).", "r²SCAN relaxation of the stack, in our DFT code, 4 runs (145 atoms): 28 to 71 s each on one H100.", "r²SCAN relaxation of the stack, in our DFT code, which ended unfinished (145 atoms): 143 s on one H100.", "r²SCAN single point, in our DFT code, 6 runs (145 atoms): 208 to 359 s each on one H100.", "r²SCAN relaxation of one of the parted halves, in our DFT code, 3 runs (65 to 80 atoms): 145 to 497 s each on 16 vCPUs (Intel Xeon).", "r²SCAN single point, in our DFT code, 3 runs (65 to 80 atoms): 1,233 to 6,265 s each on 16 vCPUs (Intel Xeon, Intel Xeon 6975P-C, Intel Xeon Platinum 8375C).", "PBEsol relaxation of a bulk crystal, in our DFT code (2 atoms): 9 s on 16 vCPUs (AMD EPYC).", "PBEsol relaxation of a bulk crystal, in our DFT code (2 atoms): 10 s on 8 vCPUs (AMD EPYC).", "PBEsol single point, in our DFT code, 2 runs (65 to 80 atoms): 424 to 1,615 s each on 16 vCPUs (AMD EPYC, Intel Xeon 6975P-C).", "RPBE relaxation of a bulk crystal, in our DFT code (2 atoms): 10 s on 16 vCPUs (AMD EPYC).", "RPBE relaxation of a bulk crystal, in our DFT code (2 atoms): 7 s on 8 vCPUs (AMD EPYC).", "RPBE single point, in our DFT code, 2 runs (65 to 80 atoms): 348 to 465 s each on 16 vCPUs (AMD EPYC).", "PBEsol single point, in our DFT code (145 atoms): 45 s on one H100.", "RPBE single point, in our DFT code (145 atoms): 47 s on one H100.", "r²SCAN transmission in our DFT code, 3 runs (306 atoms): 199 to 493 s each on one H100.", "PBEsol transmission in our DFT code (306 atoms): 189 s on one H100.", "LAK transmission in our DFT code (306 atoms): 331 s on one H100."]}